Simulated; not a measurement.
{"formula": "In2BiTe", "space_group": "R-3m", "property": "optical response and colour of a metal", "method": {"name": "r²SCAN+rVV10", "program": "dft", "known_error": "In our tests on 21 metals, its reflectance near 633 nm missed the measured one by 4 percentage points in the median, but by 19 to 28 in copper, TiN and AuAl₂, and in an earlier test by 38 in VN."}, "notes": ["The spectrum is that of independent particles, without local fields or spin–orbit coupling. The free electrons' damping isn't calculated, but taken as 0.1 eV. The transitions between bands are smeared by 0.1 eV, and their lifetimes, which would smooth peaks and dips, are left out.", "A reflectance is a flat surface's at normal incidence, and the colour is that of its mirror reflection in daylight. They and ε are means over polarisations. The film is free-standing and has that mean ε, and the sunlight is AM1.5G. The sphere is far smaller than the wavelength, and a value for a range is a mean over photon energy. The dip is the lowest clear local minimum from 390 to 750 nm, and its place is only rough.", "The lowest plasmon is taken as the first energy at which ε₁ rises through zero with an ε₂ under 2, or under 5 if that zero is sharp. The strongest peak of energy loss can lie far higher. Over 8 eV ε₁ often grazes zero, so the plasmon can be many eV wide, and another zero could have counted. Its energy hasn't been tested against measurement."], "structure": {"cell": {"a": 4.355, "c": 21.745}, "sites": [["In", "6c", 0, 0, 0.2514], ["Bi", "3a", 0, 0, 0], ["Te", "3b", 0, 0, 0.5]], "relaxed_in": "r²SCAN+rVV10", "starting_structure": "a calculated one from the Alexandria database"}, "values": {"unscreened_plasma_energy_of_free_electrons_eV": 6.0, "polarisation_of_plasmon_and_onset": "none, as they are those of the mean ε", "lowest_plasmon_eV": 13.63, "interband_onset_eV": null, "reflectance_percent": {"450 nm": 59, "550 nm": 71, "633 nm": 64, "650 nm": 63}, "permittivity_at_633_nm": {"ε1": -1.2, "ε2": 37}, "dip_in_reflectance": {"wavelength_nm": 460, "reflectance_percent": 59}, "interband_ε2": {"0.5 eV": 31, "0.75 eV": 20, "1 eV": 12, "1.25 eV": 12, "1.5 eV": 21, "2 eV": 37, "3 eV": 17, "5 eV": 5.6}, "plasmonic_quality_−ε1/ε2_at_633_nm": 0.03, "colour_CIELAB": {"L*": 86, "a*": -6, "b*": 7, "C*": 9}, "sunlight_absorbed_by_an_opaque_piece_percent": 36, "daylight_through_a_10_nm_film_percent": 14, "width_of_hyperbolic_range_eV": 0.0, "absorption_of_a_small_sphere_in_water_um2_per_um3": {"400 to 700 nm": 12, "700 to 1350 nm": 5.6}, "mean_interband_ε2_from_800_to_2500_nm": 17}, "ground_state": {"method": "r²SCAN+rVV10", "program": "dft", "energy_above_hull_meV_per_atom": 48, "magnetic_order": "none"}, "notes_on_the_results": {"notes": ["The free electrons' plasma energy is 6.00 eV (6.0 across c and 6.1 along c). The mean ε₁ first rises through zero at 1.25 eV, but with an ε₂ of 14 that is too damped to count as a plasmon. The lowest zero that is sharp, or has little loss, is the plasmon at 13.63 eV.", "Up to 8 eV, the mean ε₂ of the transitions between bands has local peaks of 37 at 2.0 eV, 5.6 at 5.0 eV and 4.7 at 6.4 eV. It is already over 1 at 0.3 eV, the lowest energy that is looked at, so no onset is given. A clear window, in which it stays under 1 just above the plasmon, is looked for only where the plasmon lies under 5 eV.", "At 633 nm, by axis, ε is −4.8 + 35i across c and 6.1 + 42i along c.", "Between 0.5 and 5 eV, a small sphere of it in water absorbs with its most prominent peak at 4.75 eV, where its cross-section for each volume is 118 μm² per μm³ and ε is −4.0 + 3.8i for the polarisation that absorbs most. The sphere's plasmon needs ε₁ near −3.5 and a small ε₂.", "From 1.84 eV to 2.05 eV, ε₁ is negative for one polarisation and positive for another, and that is the widest of several such stretches. But to count as hyperbolic it has to be larger in size than ε₂ in both, and no such range is 0.05 eV wide. Within that stretch it comes nearest at 1.96 eV, where ε is −4.8 + 35i across c and 6.0 + 42i along c."]}, "run_times": {"this_property": ["r²SCAN+rVV10 single point with independent-particle optics (4 atoms, 500 k-points, 33 empty bands): 25 min on 4 vCPUs (AMD EPYC)."]}}